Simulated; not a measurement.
{"formula": "Pr2(C2O4)3·6H2O", "space_group": "P-1", "property": "Bader charges", "method": {"name": "r²SCAN+rVV10, with Bader's analysis of the density", "program": "our DFT code", "known_error": "In our tests on ten compounds of lanthanides with 4f in the core, our DFT code's charge on the lanthanide was 0.03 to 0.08 e higher than VASP's, and no other element's differed by more."}, "notes": ["A Bader charge is not an oxidation state: in a salt it's usually smaller, and in an alloy it also counts how the atoms share the space.", "Our own script averages the atoms' charges, and gives any maximum of the density on a bond between two like atoms of a non-metal or metalloid to those atoms.", "The remaining notes are on the crystal's structure and ground state.", "Pr is calculated as trivalent, with its 4f electrons held in the core, so their moment and levels are left out. Its PAW file is pslibrary's, regenerated with an added f projector that was set by agreement with VASP.", "Pr's filled 4f level can really lie above the anions' bands, and narrow the gap greatly.", "The gap in r²SCAN+rVV10 is usually too narrow, unless a real 4f level lies inside it."], "structure": {"cell": {"a": 5.966, "b": 7.54, "c": 8.871, "alpha": 97.94, "beta": 100.02, "gamma": 95.5}, "sites": [["Pr", "2i", 0.006, 0.3135, 0.292], ["H", "2i", 0.04, 0.3585, 0.879], ["H", "2i", 0.21, 0.6874, 0.2166], ["H", "2i", 0.3591, 0.7382, 1.0138], ["H", "2i", 0.3835, 0.9581, 0.2883], ["H", "2i", 0.417, 0.0923, 0.7975], ["H", "2i", 0.4644, 0.6432, 0.8774], ["C", "2i", 0.084, 0.0637, 0.9687], ["C", "2i", 0.121, 0.9801, 0.4861], ["C", "2i", 0.4456, 0.525, 0.5715], ["O", "2i", 0.0642, 0.6128, 0.209], ["O", "2i", 0.1337, 0.2227, 0.0397], ["O", "2i", 0.1554, -0.0003, 0.8508], ["O", "2i", 0.2028, 0.8526, 0.5433], ["O", "2i", 0.2167, 0.0802, 0.4073], ["O", "2i", 0.2312, 0.4873, 0.5541], ["O", "2i", 0.3231, 0.6528, 0.9173], ["O", "2i", 0.4229, 0.4011, 0.3065], ["O", "2i", 0.4228, 0.8714, 0.2067]], "relaxed_in": "r²SCAN+rVV10", "starting_structure": "a measured one from the Crystallography Open Database"}, "values": {"mean_charges_e": {"Pr": 2.37, "H": 0.64, "C": 1.76, "O": -1.27}, "mean_basin_volumes_Å3": {"Pr": 16.2, "H": 1.8, "C": 5.1, "O": 16.5}}, "ground_state": {"method": "r²SCAN+rVV10", "program": "our DFT code", "energy_above_hull_meV_per_atom": 32, "magnetic_order_without_4f_moments": "none"}, "run_times": {"this_property": ["Our DFT code, r²SCAN+rVV10 single point with Bader charges (38 atoms, 112 k-points): 33 s on 16 vCPUs (AMD EPYC)."]}}